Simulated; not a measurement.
{"formula": "Fe15Ge8O36", "space_group": "P-1", "property": "electric field gradients and quadrupole couplings", "method": {"name": "r²SCAN+U (U = 2.5 eV on Fe)", "program": "dft", "known_error": "In our tests on 74 crystals, none a known magnet or with a U, 83 quadrupole couplings lay typically 10% from the measured ones, but small ones can be far off, and in four salts with nearly degenerate d orbitals Fe's Mössbauer splittings were mostly 1.6 to 3 times too large."}, "notes": ["The gradients are for atoms at rest. Vzz is the tensor's principal value of largest size. A coupling is the size of eQVzz/h, for the isotope's tabulated quadrupole moment Q (Stone, IAEA, INDC(NDS)-0833, 2021). A site's number counts its element's sites in the structure's order.", "The gradients are those of the magnetic state, whose order, uneven filling of the orbitals or slight distortion can give a site a gradient or an asymmetry that the structure's symmetry forbids. Where it makes a site's atoms differ, the largest is given. An NQR line leaves out the hyperfine field of that order, which would split it.", "The remaining notes are on the crystal's structure and ground state.", "In our tests on oxides, the gap in r²SCAN with a U missed measured ones by 0.5 eV on average, and was about as often too wide as too narrow.", "r²SCAN+U can choose the wrong magnetic order, or give one to a crystal that really has none."], "caution": "Some of these results are doubtful; see the notes after them.", "structure": {"cell": {"a": 7.835, "b": 9.008, "c": 10.486, "alpha": 65.99, "beta": 81.51, "gamma": 79.33}, "sites": [["Fe", "1a", 0, 0, 0], ["Fe", "2i", 0.037, 0.7637, 0.8025], ["Fe", "2i", 0.1651, 0.727, 0.4849], ["Fe", "2i", 0.1896, 0.0461, 0.488], ["Fe", "2i", 0.1907, 0.3883, 0.4881], ["Fe", "2i", 0.2544, 0.0891, 0.7503], ["Fe", "2i", 0.3088, 0.4382, 0.9994], ["Fe", "2i", 0.3374, 0.7761, 0.0067], ["Ge", "2i", 0.0084, 0.4102, 0.8067], ["Ge", "2i", 0.317, 0.0225, 0.1774], ["Ge", "2i", 0.4764, 0.7487, 0.6943], ["Ge", "2i", 0.4787, 0.4093, 0.6917], ["O", "2i", 0.0247, 0.5077, 0.6188], ["O", "2i", 0.0467, 0.8583, 0.6052], ["O", "2i", 0.0905, 0.1851, 0.5974], ["O", "2i", 0.1103, 0.2082, 0.8589], ["O", "2i", 0.1112, 0.5347, 0.8581], ["O", "2i", 0.1446, 0.885, 0.8701], ["O", "2i", 0.1987, 0.2226, 0.1249], ["O", "2i", 0.2025, 0.5852, 0.1092], ["O", "2i", 0.2232, 0.9122, 0.1091], ["O", "2i", 0.2785, 0.9364, 0.3607], ["O", "2i", 0.3072, 0.5857, 0.3874], ["O", "2i", 0.3064, 0.2554, 0.3759], ["O", "2i", 0.3638, 0.9474, 0.6288], ["O", "2i", 0.3624, 0.3017, 0.6362], ["O", "2i", 0.3842, 0.6217, 0.6347], ["O", "2i", 0.4566, 0.6562, 0.8791], ["O", "2i", 0.459, 0.9737, 0.868], ["O", "2i", 0.4676, 0.3309, 0.8743]], "relaxed_in": "r²SCAN+U (U = 2.5 eV on Fe)", "starting_structure": "a calculated one from the Materials Project"}, "values": {"sites": {"Fe1": {"Vzz_1e21_V_per_m2": 17.6, "asymmetry": 0.24}, "Fe2": {"Vzz_1e21_V_per_m2": 3.45, "asymmetry": 0.83}, "Fe3": {"Vzz_1e21_V_per_m2": 15.3, "asymmetry": 0.72}, "Fe4": {"Vzz_1e21_V_per_m2": -4.3, "asymmetry": 0.36}, "Fe5": {"Vzz_1e21_V_per_m2": -5.66, "asymmetry": 0.85}, "Fe6": {"Vzz_1e21_V_per_m2": -3.46, "asymmetry": 0.75}, "Fe7": {"Vzz_1e21_V_per_m2": 17.9, "asymmetry": 0.18}, "Fe8": {"Vzz_1e21_V_per_m2": 1.73, "asymmetry": 0.3}, "Ge1": {"Vzz_1e21_V_per_m2": 4.96, "asymmetry": 0.53, "isotope": "73Ge", "quadrupole_coupling_size_MHz": 23.5, "highest_NQR_line_MHz": 3.82}, "Ge2": {"Vzz_1e21_V_per_m2": 2.89, "asymmetry": 0.57, "isotope": "73Ge", "quadrupole_coupling_size_MHz": 13.7, "highest_NQR_line_MHz": 2.22}, "Ge3": {"Vzz_1e21_V_per_m2": 6.15, "asymmetry": 0.17, "isotope": "73Ge", "quadrupole_coupling_size_MHz": 29.2, "highest_NQR_line_MHz": 4.85}, "Ge4": {"Vzz_1e21_V_per_m2": 6.03, "asymmetry": 0.17, "isotope": "73Ge", "quadrupole_coupling_size_MHz": 28.6, "highest_NQR_line_MHz": 4.75}, "O1": {"Vzz_1e21_V_per_m2": 8.2, "asymmetry": 0.52, "Vzz_axis": "towards a neighbouring Ge", "isotope": "17O", "quadrupole_coupling_size_MHz": 5.08, "highest_NQR_line_MHz": 1.45}, "O2": {"Vzz_1e21_V_per_m2": 2.57, "asymmetry": 0.37, "Vzz_axis": "at 19° to its shortest bond (to Fe)", "isotope": "17O", "quadrupole_coupling_size_MHz": 1.59, "highest_NQR_line_MHz": 0.465}, "O3": {"Vzz_1e21_V_per_m2": -2.43, "asymmetry": 0.87, "Vzz_axis": "at 64° to its shortest bond (to Fe)", "isotope": "17O", "quadrupole_coupling_size_MHz": 1.5, "highest_NQR_line_MHz": 0.406}, "O4": {"Vzz_1e21_V_per_m2": 10.6, "asymmetry": 0.36, "Vzz_axis": "towards a neighbouring Ge", "isotope": "17O", "quadrupole_coupling_size_MHz": 6.55, "highest_NQR_line_MHz": 1.92}, "O5": {"Vzz_1e21_V_per_m2": 8.71, "asymmetry": 0.93, "Vzz_axis": "towards a neighbouring Ge", "isotope": "17O", "quadrupole_coupling_size_MHz": 5.39, "highest_NQR_line_MHz": 1.44}, "O6": {"Vzz_1e21_V_per_m2": 3.22, "asymmetry": 0.68, "Vzz_axis": "towards a neighbouring Fe", "isotope": "17O", "quadrupole_coupling_size_MHz": 1.99, "highest_NQR_line_MHz": 0.556}, "O7": {"Vzz_1e21_V_per_m2": -8.41, "asymmetry": 0.92, "Vzz_axis": "at 89° to its shortest bond (to Ge)", "isotope": "17O", "quadrupole_coupling_size_MHz": 5.21, "highest_NQR_line_MHz": 1.39}, "O8": {"Vzz_1e21_V_per_m2": 9.75, "asymmetry": 0.54, "Vzz_axis": "towards a neighbouring Ge", "isotope": "17O", "quadrupole_coupling_size_MHz": 6.04, "highest_NQR_line_MHz": 1.72}, "O9": {"Vzz_1e21_V_per_m2": 9.54, "asymmetry": 0.56, "Vzz_axis": "towards a neighbouring Ge", "isotope": "17O", "quadrupole_coupling_size_MHz": 5.9, "highest_NQR_line_MHz": 1.68}, "O10": {"Vzz_1e21_V_per_m2": 9.16, "asymmetry": 0.54, "Vzz_axis": "towards a neighbouring Ge", "isotope": "17O", "quadrupole_coupling_size_MHz": 5.67, "highest_NQR_line_MHz": 1.62}, "O11": {"Vzz_1e21_V_per_m2": 9.85, "asymmetry": 0.55, "Vzz_axis": "towards a neighbouring Ge", "isotope": "17O", "quadrupole_coupling_size_MHz": 6.1, "highest_NQR_line_MHz": 1.74}, "O12": {"Vzz_1e21_V_per_m2": 8.95, "asymmetry": 0.74, "Vzz_axis": "towards a neighbouring Ge", "isotope": "17O", "quadrupole_coupling_size_MHz": 5.54, "highest_NQR_line_MHz": 1.53}, "O13": {"Vzz_1e21_V_per_m2": 10.4, "asymmetry": 0.55, "Vzz_axis": "towards a neighbouring Ge", "isotope": "17O", "quadrupole_coupling_size_MHz": 6.45, "highest_NQR_line_MHz": 1.84}, "O14": {"Vzz_1e21_V_per_m2": 10.2, "asymmetry": 0.6, "Vzz_axis": "towards a neighbouring Ge", "isotope": "17O", "quadrupole_coupling_size_MHz": 6.31, "highest_NQR_line_MHz": 1.78}, "O15": {"Vzz_1e21_V_per_m2": -11.5, "asymmetry": 0.76, "Vzz_axis": "at 89° to its shortest bond (to Ge)", "isotope": "17O", "quadrupole_coupling_size_MHz": 7.12, "highest_NQR_line_MHz": 1.96}, "O16": {"Vzz_1e21_V_per_m2": 9.62, "asymmetry": 0.09, "Vzz_axis": "towards a neighbouring Ge", "isotope": "17O", "quadrupole_coupling_size_MHz": 5.95, "highest_NQR_line_MHz": 1.78}, "O17": {"Vzz_1e21_V_per_m2": 10.1, "asymmetry": 0.66, "Vzz_axis": "towards a neighbouring Ge", "isotope": "17O", "quadrupole_coupling_size_MHz": 6.23, "highest_NQR_line_MHz": 1.74}, "O18": {"Vzz_1e21_V_per_m2": 9.93, "asymmetry": 0.59, "Vzz_axis": "towards a neighbouring Ge", "isotope": "17O", "quadrupole_coupling_size_MHz": 6.15, "highest_NQR_line_MHz": 1.74}}}, "ground_state": {"method": "r²SCAN+U", "program": "dft", "energy_above_hull_meV_per_atom": 19, "magnetic_order": "antiferromagnetic"}, "notes_on_the_results": {"notes": ["By Löwdin's projections, O13's p orbital along the axis of Vzz holds 1.56 electrons, and the two across it 1.80 each on average; O15's p orbital along the axis of Vzz holds 1.86 electrons, and the two across it 1.61 each on average; O4's p orbital along the axis of Vzz holds 1.56 electrons, and the two across it 1.80 each on average. These counts move charge from anions to cations, so they compare only between sites with like neighbours, and to about 0.03 electron. In our tests such counts followed large changes of a gradient, but not always those of about 10%.", "Where the asymmetry is near 1, Vzz's sign and axis say little.", "The remaining notes are on the crystal's structure and ground state.", "The electrons with a U may settle in several states, and this is the lowest that a search found in this cell."]}, "run_times": {"this_property": ["r²SCAN+U single point with electric field gradients (118 atoms, 32 k-points, spin-polarised): 13 min on 32 vCPUs (AMD EPYC).", "r²SCAN+U single point (118 atoms, 32 k-points, spin-polarised): 15 min on 32 vCPUs (AMD EPYC).", "Together these used 15 vCPU-hours."]}}